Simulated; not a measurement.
{"formula": "Zr2Pd2GaBi", "space_group": "I-42d", "property": "lattice thermal conductivity", "of": {"temperature_K": 300}, "method": {"name": "the phonons' Boltzmann equation with three-phonon, four-phonon and isotope scattering, and wave-like tunnelling between branches, on forces from r²SCAN", "program": "The DFT code, phono3py 4.13 and FourPhonon 1.3, with our own scripts for the force constants", "known_error": "In our test of r²SCAN near 300 K on 44 crystals that are bonded in three dimensions, it lay typically 13% above single crystals' measured values and 50% above polycrystals', and one in ten was off by a factor of 2."}, "notes": ["The crystal is taken as perfectly ordered, and any mixing of its elements on one kind of site, as in a solid solution, would usually lower the conductivity, and greatly if their masses differ widely.", "The conductivity is a mean over directions, for the perfect lattice as it is at 0 K, whether or not that survives to this temperature.", "The force constants were fitted to the forces in 118 randomly displaced supercells, with Born charges found by perturbation theory with r²SCAN.", "The strongest bonds set the cubic forces' share, which says little of a loosely held atom.", "The carriers' medians are weighted by the heat that each mode carries, and that of the free path needn't be the product of the other two. These medians follow whichever modes still carry the heat, so more scattering can raise them.", "Branches are counted from the lowest at each wavevector.", "The phonons' mesh has 810 wavevectors, and a listed mode's share of the heat is that of all its equivalent wavevectors together. The modes nearest Γ also stand for the longer waves that the mesh misses, so their shares, and those of the lowest frequencies, depend on the mesh.", "Tunnelling between branches is in the conductivity, and is left out of the shares of the heat and of the medians. Tunnelling isn't calculated again for any figure in grains, with one isotope or without four-phonon scattering.", "The grains' walls are taken to scatter every phonon.", "Wavevectors q are in the reciprocal axes of the conventional cell.", "The vibrations are calculated without spin–orbit coupling, which can shift them with such heavy atoms.", "The remaining notes are on the crystal's structure and ground state.", "The ground state's two gaps alone don't show whether spin–orbit coupling has inverted the bands.", "Without spin–orbit coupling, the gap in r²SCAN of a compound of Pb, Bi or Po can be far wider than the real one, as it is in PbTe and Bi₂Te₃."], "values": {"conductivity_W_per_m_K": 7.3, "conductivity_by_axis_W_per_m_K": {"a": 7.3, "b": 7.3, "c": 7.2}, "isotopically_pure_conductivity_W_per_m_K": 7.4, "conductivity_in_100_nm_grains_W_per_m_K": 3.8, "lattice_thermal_diffusivity_mm2_per_s": 3.9, "isochoric_heat_capacity_MJ_per_m3_K": 1.88, "heat_carriers": {"median_free_path_nm": 89, "median_speed_km_per_s": 2.3, "median_lifetime_ps": 28, "percent_of_heat_capacity_that_carries_half_the_heat": 0.69}, "frequency_below_which_heat_is_carried_cm-1": {"50%": 45, "90%": 104}, "percent_of_heat_by_frequency_cm-1": {"0 to 20": 11, "20 to 40": 33, "40 to 60": 25, "60 to 80": 15, "80 to 100": 4, "100 to 120": 4, "120 to 140": 3, "over 140": 4}, "percent_of_heat_by_branch": {"1": 26, "2": 25, "3": 33, "4": 2, "5": 2, "6": 1, "7 to 36": 12}, "modes_that_carry_the_most_heat": [{"branch": 3, "at": "q = (1/9, 0, 0)", "equivalent_wavevectors": 4, "frequency_cm-1": 26, "speed_km_per_s": 4.4, "lifetime_ps": 120, "percent_of_heat": 5.2}, {"branch": 3, "at": "q = (1/9, 0, 1/5)", "equivalent_wavevectors": 8, "frequency_cm-1": 37, "speed_km_per_s": 4.5, "lifetime_ps": 60, "percent_of_heat": 4.4}, {"branch": 3, "at": "q = (0, 0, 1/5)", "equivalent_wavevectors": 2, "frequency_cm-1": 24, "speed_km_per_s": 4.4, "lifetime_ps": 190, "percent_of_heat": 3.6}, {"branch": 3, "at": "q = (1/9, 1/9, 1/5)", "equivalent_wavevectors": 8, "frequency_cm-1": 46, "speed_km_per_s": 4.5, "lifetime_ps": 43, "percent_of_heat": 2.8}, {"branch": 2, "at": "q = (1/9, 0, 0)", "equivalent_wavevectors": 4, "frequency_cm-1": 15, "speed_km_per_s": 2.6, "lifetime_ps": 180, "percent_of_heat": 2.6}, {"branch": 1, "at": "q = (1/9, 0, 1/5)", "equivalent_wavevectors": 8, "frequency_cm-1": 17, "speed_km_per_s": 2.2, "lifetime_ps": 150, "percent_of_heat": 2.5}, {"branch": 2, "at": "q = (1/9, 0, 1/5)", "equivalent_wavevectors": 8, "frequency_cm-1": 21, "speed_km_per_s": 2.5, "lifetime_ps": 100, "percent_of_heat": 2.5}, {"branch": 3, "at": "q = (1/9, 1/9, 0)", "equivalent_wavevectors": 4, "frequency_cm-1": 39, "speed_km_per_s": 4.5, "lifetime_ps": 62, "percent_of_heat": 2.3}], "heat_capacity_weighted_anharmonic_linewidth_percent_of_frequency": 0.56, "cubic_forces_at_classical_thermal_displacements_percent_of_harmonic": 15, "four_phonon_percent_of_heat_carrying_phonons_scattering": 3, "tunnelling_percent_of_conductivity": 2}, "structure": {"cell": {"a": 6.332, "c": 12.609}, "sites": [["Zr", "8c", 0, 0, 0.2434], ["Pd", "8d", 0.237, 0.25, 0.125], ["Ga", "4a", 0, 0, 0], ["Bi", "4b", 0, 0, 0.5]], "relaxed_in": "r²SCAN", "starting_structure": "a calculated one from the Open Quantum Materials Database"}, "ground_state": {"method": "r²SCAN", "program": "dft", "energy_above_hull_meV_per_atom": 0, "magnetic_order": "none"}, "notes_on_the_results": {"notes": ["The conductivity would be 4% higher without four-phonon scattering, and 1% lower in the relaxation-time approximation.", "Our own correction for the longest sound waves, which phono3py's mesh samples poorly, gives 13% of the conductivity.", "A separate calculation of its harmonic spectrum, by frozen waves, found no imaginary mode at its own wavevectors."]}, "run_times": {"this_property": ["Drawing of randomly displaced supercells: 1 s on 4 vCPUs (AMD EPYC).", "r²SCAN single point, 112 runs: from 17 s (36 atoms, 12 k-points) to 2.5 min (60 atoms, 12 k-points) on 16 vCPUs, summing to 99 min.", "r²SCAN single point, 10 runs (36 atoms, 9 k-points): 41 to 55 s each on 4 vCPUs (Intel Xeon), summing to 7.8 min.", "r²SCAN DFPT permittivity and Born charges with their ground state (12 atoms, 147 k-points, 320-point k-mesh for the field's response in a reduced basis): 14 min on 16 vCPUs (Intel Xeon).", "phono3py and FourPhonon, phonon Boltzmann transport with three-phonon scattering and randomly sampled four-phonon processes, after a fit of force constants to given forces (12 atoms, 810 three-phonon q-points): 4.3 min on 16 vCPUs (AMD EPYC).", "Together these used 32 vCPU-hours."]}}